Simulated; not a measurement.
{"formula": "Mn6Co5Rh", "space_group": "Immm", "property": "plasma frequency and Fermi velocity", "method": {"name": "r²SCAN", "program": "The DFT code and BoltzTraP2 26.3.1", "known_error": "In our tests on 28 metals, its plasma frequencies missed the measured ones by 13% in the median and were mostly too high, most of all in the magnets Fe and FeSn, at 1.7 and 2.6 times the measured."}, "notes": ["The sums over the Fermi surface are at 300 K, without spin–orbit coupling. The plasma frequency is Drude's, unscreened. All electrons are taken to have one mean free path λ, which isn't calculated. Correlations that make electrons heavier are left out.", "These are the figures of the magnetic order that is given, and can change much with that order.", "The remaining notes are on the crystal's structure and ground state.", "r²SCAN puts the magnetic metals Cr, Fe and Co too low in energy beside many of their compounds, so one that has been made can seem unstable, most of all where that element is among its competing phases.", "r²SCAN can give a metal moments that are too large, or that the real one lacks, and can choose the wrong order.", "r²SCAN's large moments on Mn made several metals' volumes over 5% too large in our tests."], "caution": "Some of these results are doubtful; see the notes after them.", "structure": {"cell": {"a": 4.068, "b": 5.757, "c": 12.2}, "sites": [["Mn", "4g", 0, 0.2401, 0], ["Mn", "8l", 0, 0.2547, 0.3298], ["Co", "2b", 0, 0.5, 0.5], ["Co", "4i", 0, 0, 0.1672], ["Co", "4j", 0.5, 0, 0.3342], ["Rh", "2c", 0.5, 0.5, 0]], "relaxed_in": "r²SCAN", "starting_structure": "a calculated one from the Alexandria database"}, "values": {"plasma_frequency_eV": 4.45, "rms_fermi_velocity_1e5_m_per_s": 3.47, "resistivity_times_mean_free_path_1e-16_ohm_m2": 9.57, "lowest_plasma_frequency_eV": 4.34, "highest_plasma_frequency_eV": 4.54, "resistivity_times_mean_free_path_along_best_axis_1e-16_ohm_m2": 9.31, "resistivity_times_mean_free_path_along_worst_axis_1e-16_ohm_m2": 9.88, "spin_polarisation_of_current_percent": 68}, "ground_state": {"method": "r²SCAN", "program": "dft", "energy_above_hull_meV_per_atom": 76, "magnetic_order": "ferromagnetic"}, "notes_on_the_results": {"notes": ["The plasma frequency is 4.54 eV along b, 4.47 along c and 4.34 along a, with a root mean square of 4.45.", "The resistivity times λ is 9.31 × 10⁻¹⁶ Ω m² along b, 9.53 along c and 9.88 along a, with a harmonic mean of 9.57.", "The mean plasma frequency is 4.08 eV for the majority spin and 1.79 eV for the minority spin, which add in squares. In these sums the two spins have 0.67 and 0.08 states per eV and atom, with root-mean-square velocities of 3.36 and 4.28 × 10⁵ m/s. With one relaxation time, the current's spin polarisation is 68%, in favour of the majority spin.", "A check of the slopes at some points suggests that the interpolation makes the plasma frequency about 4% too low."]}, "run_times": {"this_property": ["r²SCAN single point with band energies, 77 runs (12 atoms, 576 k-points, spin-polarised): from 20 s to 90 s (both of those: bands at 320 k-points) on 16 vCPUs, summing to 56 min.", "BoltzTraP2, band interpolation and Boltzmann transport, 4 runs (12 atoms): from 7 s (22 bands, 98 irreducible k-points) to 22 s (22 bands, 1,734 irreducible k-points) on 4 vCPUs, summing to 47 s.", "BoltzTraP2, band interpolation and Boltzmann transport, 2 runs (12 atoms, 22 bands): 1.8 min (5,117 irreducible k-points) and 17 min (14,700 irreducible k-points) on 32 vCPUs (AMD EPYC).", "Together these used 25 vCPU-hours."]}}